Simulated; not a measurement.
{"formula": "MgMo3S4", "space_group": "P-1", "property": "electronic permittivity and Born charges", "method": {"name": "HSE06 perturbation theory, with the ions held, on the structure from r²SCAN", "program": "dft", "known_error": "In our tests of HSE06 on 19 crystals without moments, the electronic permittivity was typically 2% from the measured one, and at worst 35% too low."}, "notes": ["The indices and the reflectance, at normal incidence, hold well below the gap and above the vibrations, and the polarisability is by Clausius and Mossotti's relation. A single permittivity is a mean over directions, and the single index and the reflectance follow from the mean electronic permittivity. The principal indices are listed lowest first, and the birefringence is their spread.", "Tensors have x along a and y in the plane of a and b, and a Born tensor is that of the atom at its site's listed position, with a row for each direction of the field. An element's sites are numbered in the structure's order.", "The structure's stability wasn't tested in HSE06.", "The remaining notes are on the crystal's structure and ground state.", "The gap in r²SCAN is typically 20 to 30% too narrow, by our tests."], "caution": "Some of these results are doubtful; see the notes after them.", "values": {"electronic_permittivity": 10.4, "refractive_index": 3.23, "principal_refractive_indices": [3.092, 3.248, 3.331], "birefringence": 0.239, "reflectance_below_the_gap": 0.277, "electronic_polarisability_Å3_per_formula_unit": 25.7, "electronic_permittivity_tensor": [[10.4, -0.6, 0.1], [-0.6, 10.1, -0.4], [0.1, -0.4, 10.7]], "born_charges_e": [{"site": "Mg", "mean": 3.07, "tensor": [[3.21, 0.25, -0.28], [0.03, 2.45, 0.11], [0.27, 0.14, 3.54]]}, {"site": "Mo1", "mean": 0.51, "tensor": [[0.44, -0.05, -0.4], [0.31, 0.56, 0.58], [-0.76, -0.39, 0.54]]}, {"site": "Mo2", "mean": 1.06, "tensor": [[1.31, -1.24, -0.31], [-0.79, 1.14, 0], [0.21, 0.26, 0.73]]}, {"site": "Mo3", "mean": 0.77, "tensor": [[0.57, 0.3, 0.36], [-0.57, 0.88, -1.08], [0.59, -0.66, 0.88]]}, {"site": "S1", "mean": -1.4, "tensor": [[-2.42, 0.07, 0.82], [-0.03, -0.54, 0.39], [0.58, 0.46, -1.24]]}, {"site": "S2", "mean": -1.63, "tensor": [[-1.43, -0.53, -0.78], [-0.52, -1.74, -1.04], [-0.9, -0.8, -1.73]]}, {"site": "S3", "mean": -1.15, "tensor": [[-1.09, 0.58, 0.82], [0.55, -1.88, 0.27], [0.55, 0.21, -0.47]]}, {"site": "S4", "mean": -1.23, "tensor": [[-0.57, 0.62, -0.22], [1.02, -0.86, 0.78], [-0.53, 0.79, -2.25]]}]}, "structure": {"cell": {"a": 6.691, "b": 6.627, "c": 6.571, "alpha": 98.09, "beta": 90.94, "gamma": 100.07}, "sites": [["Mg", "2i", 0.1026, 0.291, -0.0169], ["Mo", "2i", 0.2359, 0.0313, 0.4164], ["Mo", "2i", 0.3962, 0.7282, 0.5411], ["Mo", "2i", 0.4562, 0.0957, 0.7694], ["S", "2i", 0.1128, 0.8767, 0.7312], ["S", "2i", 0.2101, 0.673, 0.2027], ["S", "2i", 0.2894, 0.3616, 0.636], ["S", "2i", 0.402, 0.2061, 0.1441]], "relaxed_in": "r²SCAN", "starting_structure": "a calculated one from the Materials Project"}, "ground_state": {"method": "r²SCAN", "program": "dft", "energy_above_hull_meV_per_atom": 0, "magnetic_order": "none"}, "notes_on_the_results": {"notes": ["Where the gap without exact exchange is narrow or closed, as it is here, HSE06's electronic permittivity can be far off.", "The remaining notes are on the crystal's structure and ground state.", "The crystal's relaxation moved far from the starting structure."]}, "run_times": {"this_property": ["HSE06 single point (16 atoms, 36 k-points): 30 s on 16 vCPUs (Intel Xeon).", "HSE06 DFPT permittivity and Born charges with their ground state (16 atoms, 36 k-points, further k-points of its own for the field's response): 3.6 min on 32 vCPUs (Intel Xeon).", "Together these used 2.0 vCPU-hours."]}}